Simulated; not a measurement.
{"title": "Dissociative adsorption, on bare W(110): SiH₃(NiPr₂) dissociates at its bond to NiPr₂", "sort": "dissociative adsorption", "process": "Steps of this sort occur in chemical vapour and atomic layer deposition. These molecules and this surface are one of many combinations that were calculated for comparison, and need not be a working process.", "equation": "SiH₃(NiPr₂) → SiH₃* + NiPr₂*", "notation": "A star marks what is bound to the surface. NiPr₂ is diisopropylamido.", "surface": "bare W(110)", "molecules": ["SiH₃(NiPr₂), (diisopropylamino)silane (DIPAS)"], "series": [{"series": "on several surfaces: SiH₃(NiPr₂) dissociates at its bond to NiPr₂", "what_changes": "the surface", "here": "bare W(110)"}, {"series": "on bare W(110): SiH₃L dissociates at its bond to L", "what_changes": "the ligand L", "here": "NiPr₂"}], "method": {"slab": "The slab was cut from the bulk crystal, with 4 atomic layers. The lowest 2 are held at the bulk's places. The cell has r²SCAN+rVV10's own lattice constants. For this record DFT relaxed all but the 32 held atoms of the slab's 64 (W₆₄), in a periodic cell of 10.95 by 10.95 Å at 109° (1.13 nm²) that is 25 Å high.", "dft": "Plane-wave PAW DFT in our DFT code, with a cutoff of 510 eV (around which the plane waves fade out), a 3×3 mesh of k-points centred on Γ, Gaussian smearing of 0.2 eV and a dipole correction. Each gas is one molecule in a box, at the same cutoff. Structures were converged on r²SCAN+rVV10's own forces, to 0.03 eV/Å unless a doubt says otherwise, by our optimiser, in which a learned potential only chooses the next point. Each energy is then a single point with a search for lower electronic states, magnetic ones included. The values in rev-vdW-DF2 and RPBE are such single points on r²SCAN+rVV10's structures, and not those methods' own minima or saddles. RPBE has no dispersion term, so can put a state that dispersion binds, as it does a large adsorbed molecule, far too high.", "search": "Paths were searched with the potential PET-MAD (PET-MAD-S 1.6, learned from r²SCAN without spin), with D3(BJ) added. From 4 choices of reacting atoms it relaxed 202 poses with the bonds half made, tried to climb from 32 of them to saddles, and drove the bonds from 20 other starts, and found 38 paths, repeats included. The choices were of these sorts: over one W atom; with the molecule's Si brought to a W atom bonded to ten W, and its N to a W atom bonded to ten W; with only the ligand brought to a W atom bonded to ten W. A second learned potential made 175 further searches for saddles and relaxed 200 poses of the adsorbed gas. 8 of the lowest paths were then tried in DFT. The record gives one that runs downhill from the gas if there is one, and otherwise the lowest, preferring those without side reactions. Each saddle has a negative curvature in DFT, and was followed down on both sides. A lower path, or another reaction altogether, may exist. Any barrier between the gas and the path's start wasn't searched for in DFT.", "zero_point_terms": "They are harmonic, from the vibrations of 10 atoms at and around the reacting bonds, with all the others held. Each is for r²SCAN+rVV10's own states, and needn't suit a method whose value is between others. None is given for a value whose free molecule isn't wholly among those atoms.", "warnings": "The optimiser's points go through the program's interface for dynamics, which can warn of a trajectory's energy whenever the search jumps to an unrelated structure. A real change of electronic state at a given structure shows against its single point, and is then listed as a doubt."}, "known_errors": ["This sort of step missed our check against measurements. Against 10 barriers from the gas to the dissociation of H₂, CH₄ and NH₃ on elemental metals, derived from experiments, r²SCAN+rVV10 was off by 0.34 eV on average (55% of their mean size), and too low in 9. Of 24 differences over 0.3 eV between those cases, r²SCAN+rVV10 had the right sign in 24, and was off by 0.26 eV (35%) on average. Most of the references are for a rigid face, where ours relaxes. That of H₂ on Ru is on the way in from the gas, where ours is a later saddle. No precursor was checked.", "In 97 random steps of this kind, searched with one potential, a second search with twice the tries found a path more than 0.1 eV lower, or one with no barrier, in 16, where barriers averaged 0.9 eV. Three slower ones hadn't ended, and neither search can find a mechanism that wasn't among its routes.", "On our structures, mostly of non-metals, VASP's single points repeated 133 of r²SCAN+rVV10's barriers to 0.008 eV on average (1% of their mean size), and 159 reaction energies to 0.012 eV (1%). A finer k-mesh moved such values by under 0.01 eV on average (under 1%), and by 0.17 eV at most.", "Energies are electronic ones, extrapolated to no smearing, with no zero-point, thermal or entropy terms and no spin–orbit coupling. They hold for this slab and coverage, and the slab's size wasn't varied for this case."], "reacting_bonds": {"site_and_mechanism": "over one W atom", "bonds_to_break": ["Si65–N72"], "pairs_that_the_search_drew_together": ["Si65–W52", "N72–W52"]}, "outcome": "One saddle was found on the path.", "values": [{"quantity": "barrier", "definition": "The energy of the saddle less that of the adsorbed complex. The path itself starts 0.11 eV above the latter, and no barrier between those two was calculated.", "eV": {"r²SCAN+rVV10": 0.54, "rev-vdW-DF2": 0.52, "RPBE": 1.32}, "agreement": "The slab's 2 methods with dispersion span 0.02 eV, or 4% of r²SCAN+rVV10's value.", "zero_point_term_to_add_eV": {"r²SCAN+rVV10": -0.02}}, {"quantity": "saddle's energy from the gas", "definition": "The energy of the saddle less that of the reactants apart. It's negative where the saddle lies below the gas's level.", "eV": {"r²SCAN+rVV10": -3.14, "rev-vdW-DF2": -2.61, "RPBE": -0.71}, "agreement": "The slab's 2 methods with dispersion agree on the sign, and span 0.53 eV, or 17% of r²SCAN+rVV10's value. RPBE, without dispersion, has the same sign as r²SCAN+rVV10."}, {"quantity": "reverse barrier", "definition": "The energy of the saddle less that of the path's end.", "eV": {"r²SCAN+rVV10": 0.22, "rev-vdW-DF2": 0.23, "RPBE": 0.29}, "agreement": "The slab's 2 methods with dispersion span 0.01 eV, or 5% of r²SCAN+rVV10's value.", "zero_point_term_to_add_eV": {"r²SCAN+rVV10": -0.01}}, {"quantity": "adsorption energy", "definition": "The energy of the adsorbed complex less that of the reactants apart. It's negative where the gas binds, before it reacts. Only places near the reacting sites were searched.", "eV": {"r²SCAN+rVV10": -3.67, "rev-vdW-DF2": -3.13, "RPBE": -2.03}, "agreement": "The slab's 2 methods with dispersion agree on the sign, and span 0.54 eV, or 15% of r²SCAN+rVV10's value. RPBE, without dispersion, has the same sign as r²SCAN+rVV10."}, {"quantity": "reaction energy", "definition": "The energy of the path's end less that of the reactants apart. It's negative where the step releases energy. The product is the minimum in which this path ends, and may not be the lowest.", "eV": {"r²SCAN+rVV10": -3.36, "rev-vdW-DF2": -2.84, "RPBE": -1.0}, "agreement": "The slab's 2 methods with dispersion agree on the sign, and span 0.52 eV, or 15% of r²SCAN+rVV10's value. RPBE, without dispersion, has the same sign as r²SCAN+rVV10."}, {"quantity": "reaction energy to the lowest product found", "definition": "The same equation's energy, to the lowest product of a separate search over sites and conformers, which a learned potential proposed and DFT relaxed. No path to that product was calculated. This case's series take this value. Its route or site, before it relaxed: with only the ligand brought to a W atom bonded to ten W. In it Si65 is bonded to H67, H68, H66, W64, W59 and W60; N72 is bonded to C73, C70, W52 and W56.", "eV": {"r²SCAN+rVV10": -4.12, "rev-vdW-DF2": -3.56, "RPBE": -1.64}, "agreement": "The slab's 2 methods with dispersion agree on the sign, and span 0.56 eV, or 14% of r²SCAN+rVV10's value. RPBE, without dispersion, has the same sign as r²SCAN+rVV10."}], "rate_constants": {"about": "log₁₀ of rates in s⁻¹ over one saddle at one site, by harmonic transition-state theory. Each takes its method's energies, and r²SCAN+rVV10's quantum vibrations of the atoms that the zero-point terms cover, with those under 50 cm⁻¹ raised to that. The spread is that of the methods with dispersion. It isn't the whole error, since tunnelling, other paths, anharmonic motion and the other atoms' entropy are left out. None is given where a barrier is too low for the theory, or from a molecule that the method binds by under 3kT. They haven't been checked against measurements, and aren't rates of growth or etching.", "tables": [{"of": "From the adsorbed complex over the saddle. The molecule can desorb instead, so this doesn't rank gases by how readily they react.", "rates": [{"celsius": 100, "log10_per_second": {"r²SCAN+rVV10": 5.7, "rev-vdW-DF2": 5.8, "RPBE": -4.9}, "spread_in_decades": 0.1}, {"celsius": 200, "log10_per_second": {"r²SCAN+rVV10": 7.2, "rev-vdW-DF2": 7.3, "RPBE": -1.1}, "spread_in_decades": 0.1}, {"celsius": 300, "log10_per_second": {"r²SCAN+rVV10": 8.2, "rev-vdW-DF2": 8.3, "RPBE": 1.3}, "spread_in_decades": 0.1}, {"celsius": 400, "log10_per_second": {"r²SCAN+rVV10": 8.9, "rev-vdW-DF2": 9.0, "RPBE": 3.1}, "spread_in_decades": 0.1}]}, {"of": "Backwards from the path's end over the saddle.", "rates": [{"celsius": 100, "log10_per_second": {"r²SCAN+rVV10": 9.8, "rev-vdW-DF2": 9.6, "RPBE": 8.8}, "spread_in_decades": 0.2}, {"celsius": 200, "log10_per_second": {"r²SCAN+rVV10": 10.4, "rev-vdW-DF2": 10.3, "RPBE": 9.7}, "spread_in_decades": 0.1}, {"celsius": 300, "log10_per_second": {"r²SCAN+rVV10": 10.8, "rev-vdW-DF2": 10.7, "RPBE": 10.2}, "spread_in_decades": 0.1}, {"celsius": 400, "log10_per_second": {"r²SCAN+rVV10": 11.1, "rev-vdW-DF2": 11.0, "RPBE": 10.6}, "spread_in_decades": 0.1}]}]}, "states": {"about": "All of these are r²SCAN+rVV10's, unless a key names another method. An atom's number is its place in the cell, and a bonded neighbour is any atom within about 1.3 times the sum of the covalent radii, which at a saddle can be a mere contact. Energies count from the surface before the step, with any arriving gas far away. An imaginary wavenumber is from DFT's curvature along a direction that the optimiser's model gave, so its size is a lower limit. Stiff vibrations are the harmonic ones above 1300 cm⁻¹, of the atoms around the reacting bonds alone. Where a molecule has no bound empty level, its LUMO is a state of its box. A d band's centre is taken from 10 eV below the Fermi level to 5 eV above. The dipole is the whole cell's, and is positive where its positive end is on top.", "in_order": [{"state": "the surface before the step", "is": "a minimum", "bonded_neighbours_Å": {"W52": "10 W at 2.68 to 3.16"}, "bader_charges_e": {"W52": -0.06}, "work_function_eV": 4.99, "d_band_centres_from_the_fermi_level_eV": {"W52": -0.2}, "dipole_e_Å": 0.06}, {"state": "the arriving gas", "is": "a molecule of SiC₆H₁₇N", "lengths_Å": {"Si65–N72": 1.72}, "stiff_vibrations_per_cm": [1373, 1407, 2146, 2210, 2216, 3000, 3028], "bonded_neighbours_Å": {"Si65": "H67 1.48, H68 1.48, H66 1.49, N72 1.72", "N72": "C70 1.47, C73 1.47, Si65 1.72"}, "bader_charges_e": {"Si65": 2.9, "N72": -1.54}, "homo_lumo_gap_eV": {"r²SCAN+rVV10": 4.97}}, {"state": "the adsorbed complex", "is": "a minimum off the path, the lowest that was found with the gas whole and none of the step's bonds parted, which may lie at another site", "energy_eV": -3.67, "lengths_Å": {"Si65–N72": 1.7, "Si65–W51": 2.51, "Si65–W56": 2.53}, "stiff_vibrations_per_cm": [1374, 1415, 1570, 1717, 1740, 2967, 3026], "bonded_neighbours_Å": {"W51": "H68 1.79, Si65 2.51, 10 W at 2.72 to 3.23", "W56": "H66 1.79, Si65 2.53, 10 W at 2.72 to 3.23", "Si65": "N72 1.70, H67 1.72, H66 1.75, H68 1.77, W51 2.51, W56 2.53, W52 2.61", "N72": "C73 1.47, C70 1.48, Si65 1.70"}, "bader_charges_e": {"W51": 0.17, "W56": 0.18, "Si65": 1.76, "N72": -1.55, "sum over the atoms from the gas": -0.65}, "work_function_eV": 4.18, "dipole_e_Å": 0.56, "other_bonds_since_the_reactants": "W51–Si65, W51–H68, W52–H67, W56–Si65 and W56–H66 formed"}, {"state": "the path's start", "is": "a minimum", "energy_eV": -3.57, "lengths_Å": {"Si65–N72": 1.86, "Si65–W52": 2.76, "N72–W52": 2.4}, "other_bonds_since_the_reactants": "W51–Si65, W51–H68, W56–Si65 and W56–H67 formed"}, {"state": "the saddle", "is": "a saddle", "energy_eV": -3.14, "lengths_Å": {"Si65–N72": 2.54, "Si65–W52": 2.83, "N72–W52": 2.11}, "imaginary_wavenumber_per_cm": 134, "stiff_vibrations_per_cm": [1305, 1383, 1669, 1730, 2229, 2896, 3027], "bonded_neighbours_Å": {"W52": "N72 2.11, 10 W at 2.72 to 3.34, Si65 2.83", "Si65": "H66 1.48, H67 1.73, H68 1.73, W56 2.46, W51 2.46, W52 2.83, W55 2.89", "N72": "C73 1.50, C70 1.50, W52 2.11"}, "bader_charges_e": {"W52": 0.5, "Si65": 1.32, "N72": -1.14, "sum over the atoms from the gas": -0.98}, "work_function_eV": 3.72, "dipole_e_Å": 0.86, "other_bonds_since_the_reactants": "W49–H89, W51–Si65, W51–H68, W55–Si65, W56–Si65 and W56–H67 formed"}, {"state": "the path's end", "is": "a minimum", "energy_eV": -3.36, "lengths_Å": {"Si65–N72": 3.44, "Si65–W52": 3.41, "N72–W52": 2.03}, "stiff_vibrations_per_cm": [1393, 1614, 1641, 2190, 2873, 3042], "bonded_neighbours_Å": {"W52": "N72 2.03, 10 W at 2.71 to 3.39", "Si65": "H66 1.49, H67 1.69, H68 1.70, W55 2.48, W56 2.54, W51 2.55", "N72": "C73 1.49, C70 1.49, W52 2.03"}, "bader_charges_e": {"W52": 0.53, "Si65": 1.27, "N72": -1.11, "sum over the atoms from the gas": -1.09}, "work_function_eV": 3.79, "dipole_e_Å": 0.81, "other_bonds_since_the_reactants": "W49–H89, W51–Si65, W51–H68, W55–Si65, W56–Si65 and W56–H67 formed"}]}, "structures": {"about": "Positions in Å of the reacting groups and the atoms that hold them, with the vacuum along +z. The slab is periodic in its plane, so two bonded atoms may be printed a cell apart. The minima and saddles are r²SCAN+rVV10's.", "the path's start": "W49 3.65 5.18 12.68; W51 5.48 -0.02 12.69; W52 4.51 2.61 12.75; W55 8.24 -0.02 12.65; W56 7.31 2.59 12.68; Si65 6.15 1.46 14.65; H66 6.81 1.04 15.92; H67 7.32 2.71 14.48; H68 5.38 -0.07 14.50; C69 2.22 2.15 15.93; C70 3.57 1.49 15.73; C71 4.01 0.80 17.01; N72 4.63 2.41 15.14; C73 4.75 3.64 16.01; C74 6.16 4.17 16.24; C75 3.86 4.80 15.56; H76 2.21 2.87 16.76; H77 1.87 2.70 15.04; H78 1.47 1.38 16.14; H79 3.43 0.71 14.97; H80 4.22 1.50 17.82; H81 4.90 0.19 16.85; H82 3.21 0.14 17.35; H83 4.39 3.33 17.00; H84 6.59 4.60 15.33; H85 6.85 3.40 16.60; H86 6.11 4.96 16.99; H87 2.86 4.51 15.28; H88 3.79 5.55 16.35; H89 4.38 5.35 14.74", "the saddle": "W49 3.66 5.18 12.67; W51 5.45 -0.03 12.68; W52 4.52 2.61 12.92; W55 8.23 -0.02 12.66; W56 7.31 2.61 12.67; Si65 6.44 1.27 14.53; H66 6.70 1.12 15.97; H67 7.41 2.69 14.46; H68 5.35 -0.07 14.49; C69 2.01 2.17 15.92; C70 3.40 1.59 15.67; C71 3.92 0.93 16.94; N72 4.32 2.58 15.03; C73 4.51 3.75 15.94; C74 5.94 4.23 16.14; C75 3.63 4.94 15.55; H76 2.00 2.89 16.74; H77 1.60 2.69 15.04; H78 1.31 1.37 16.16; H79 3.28 0.78 14.93; H80 4.12 1.64 17.74; H81 4.84 0.36 16.75; H82 3.17 0.22 17.30; H83 4.16 3.42 16.93; H84 6.37 4.63 15.22; H85 6.59 3.43 16.49; H86 5.94 5.03 16.88; H87 2.62 4.66 15.28; H88 3.58 5.68 16.36; H89 4.14 5.52 14.74", "the path's end": "W49 3.66 5.18 12.65; W51 5.45 0.00 12.70; W52 4.48 2.62 12.98; W55 8.27 -0.04 12.66; W56 7.28 2.60 12.70; Si65 6.97 0.89 14.55; H66 7.03 0.87 16.04; H67 7.17 2.57 14.52; H68 5.45 0.12 14.53; C69 1.84 2.06 16.00; C70 3.25 1.60 15.64; C71 3.94 0.99 16.87; N72 4.05 2.66 14.96; C73 4.25 3.80 15.91; C74 5.70 4.16 16.18; C75 3.44 5.03 15.52; H76 1.84 2.81 16.79; H77 1.33 2.50 15.13; H78 1.24 1.21 16.32; H79 3.16 0.78 14.91; H80 4.01 1.68 17.70; H81 4.94 0.63 16.63; H82 3.34 0.13 17.20; H83 3.84 3.47 16.87; H84 6.19 4.57 15.29; H85 6.27 3.30 16.52; H86 5.73 4.93 16.96; H87 2.42 4.79 15.25; H88 3.42 5.77 16.33; H89 3.97 5.60 14.71"}, "run_times": ["search for the step's paths with the learned potential PET-MAD and D3(BJ) (89 atoms): 2,353 s on 16 vCPUs (Intel Xeon).", "first guesses at the step's saddles with the learned potential PET-MAD and D3(BJ) (89 atoms): 251 s on 16 vCPUs (Intel Xeon).", "searches for saddles and their ends with a learned potential, and not DFT, 3 runs (89 atoms): 23 to 301 s each on one shared H100.", "turning groups about their bonds, with no energies: 3 s on 4 vCPUs (AMD EPYC).", "relaxations with a learned potential, and not DFT, 2 runs (89 atoms): 45 to 58 s each on one shared H100.", "checks of the proposed structures with the learned potential PET-MAD and D3(BJ), 2 runs (89 atoms): 18 to 101 s each on 8 vCPUs (Intel Xeon).", "r²SCAN+rVV10 relaxation in our DFT code, with the learned potential PET-MAD choosing the steps, 8 runs (64 to 89 atoms): 88 to 548 s each on 16 vCPUs (AMD EPYC, Intel Xeon).", "r²SCAN+rVV10 single point in our DFT code, with a search for lower electronic states, 11 runs (64 to 89 atoms): 454 to 1,602 s each on 16 vCPUs (AMD EPYC, Intel Xeon, Intel Xeon 6975P-C).", "r²SCAN+rVV10 relaxation of a molecule in our DFT code, with the learned potential PET-MAD choosing the steps (25 atoms): 37 s on 8 vCPUs (AMD EPYC).", "r²SCAN+rVV10 single point of a molecule in our DFT code, with a search for lower electronic states (25 atoms): 50 s on 8 vCPUs (AMD EPYC).", "r²SCAN+rVV10 search for saddles and their ends in our DFT code, with the learned potential PET-MAD choosing the steps (89 atoms): 3,670 s on 16 vCPUs (AMD EPYC).", "search for the lowest product with the learned potential PET-MAD and D3(BJ) (89 atoms): 285 s on 16 vCPUs (AMD EPYC).", "rev-vdW-DF2 single point in our DFT code, with a search for lower electronic states, 2 runs (64 to 89 atoms): 357 to 506 s each on 16 vCPUs (AMD EPYC, Intel Xeon).", "RPBE single point in our DFT code, with a search for lower electronic states, 2 runs (64 to 89 atoms): 319 to 388 s each on 16 vCPUs (AMD EPYC, Intel Xeon).", "rev-vdW-DF2 single point of a molecule in our DFT code, with a search for lower electronic states (25 atoms): 27 s on 8 vCPUs (AMD EPYC).", "RPBE single point of a molecule in our DFT code, with a search for lower electronic states (25 atoms): 16 s on 8 vCPUs (AMD EPYC).", "rev-vdW-DF2 single points on 3 structures in our DFT code, with a search for lower electronic states (89 atoms): 2,771 s on 16 vCPUs (Intel Xeon).", "RPBE single points on 3 structures in our DFT code, with a search for lower electronic states (89 atoms): 926 s on 16 vCPUs (AMD EPYC).", "r²SCAN+rVV10 force constants by finite differences in our DFT code, 4 runs (64 to 89 atoms): 196 to 2,160 s each on 16 vCPUs (AMD EPYC, Intel Xeon).", "r²SCAN+rVV10 force constants by finite differences in our DFT code (25 atoms): 372 s on 8 vCPUs (AMD EPYC)."]}